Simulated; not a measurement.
{"formula": "Na2LiScBr6", "space_group": "R3", "property": "relaxed structure and formation energy", "method": {"name": "r²SCAN+rVV10", "program": "dft"}, "notes": ["The hull is built from a list of measured and predicted phases of these elements, in the same method. Most of those were relaxed by a learned potential and then loosely by DFT, which in a few left the potential's cell as it was.", "In our tests the cohesive energies of 22 transition metals missed by 0.4 eV per atom on average, and a compound carries its elements' errors in proportion.", "A label such as Na1 counts that element's sites, in the structure's order.", "The formation energy is relative to bcc Na, bcc Li, hcp Sc (ferromagnetic in r²SCAN+rVV10, unlike the real metal; the moments lower that metal by about 40 meV per Sc atom) and solid Br₂.", "Our list of phases has no other structure of this formula, so none was compared.", "The gap of a halide in r²SCAN+rVV10 is typically 25 to 35% too narrow, by our tests."], "values": {"formation_energy_eV_per_atom": -1.826, "energy_above_hull_meV_per_atom": 23, "cohesive_energy_eV_per_atom": 3.53, "band_gap_eV": 3.59, "gap_is_direct": false, "least_direct_gap_eV": 3.64, "density_g_per_cm3": 3.57, "volume_Å3_per_atom": 26.87, "magnetic_order": "none", "dimensions_of_bonding": 3, "is_polar": true, "nearest_neighbours_Å": {"Sc–Br": 2.64, "Li–Br": 2.66, "Na–Br": 2.87}, "neighbours": {"Na1": "6 Br (3 at 2.87 and 3 at 2.97 Å) [NaBr₆ octahedron, angles 79 to 106°]", "Na2": "6 Br (3 at 2.87 and 3 at 3.01 Å) [NaBr₆ octahedron, angles 76 to 108°]", "Li": "6 Br (3 at 2.66 and 3 at 2.87 Å) [LiBr₆ octahedron, angles 84 to 97°]", "Sc": "6 Br (3 at 2.64 and 3 at 2.68 Å) [ScBr₆ octahedron]", "Br1": "1 Sc at 2.64 Å, 1 Li at 2.87 Å and 2 Na at 2.87 and 2.97 Å", "Br2": "1 Li at 2.66 Å, 1 Sc at 2.68 Å and 2 Na at 2.87 and 3.01 Å"}, "shortest_distances_of_other_pairs_Å": {"Na–Sc": 3.73, "Na–Li": 3.77}, "lowest_mixture_of_other_formulas": [{"formula": "NaBr", "space_group": "Fm-3m", "share_of_atoms": 0.4, "formation_energy_eV_per_atom": -1.8, "structure_is_from": "the Materials Project"}, {"formula": "ScBr3", "space_group": "R-3", "share_of_atoms": 0.4, "formation_energy_eV_per_atom": -1.954, "structure_is_by_analogy": true}, {"formula": "LiBr", "space_group": "Fm-3m", "share_of_atoms": 0.2, "formation_energy_eV_per_atom": -1.736, "structure_is_from": "the Materials Project"}], "energy_above_that_mixture_meV_per_atom": 23}, "structure": {"cell": {"a": 7.064, "c": 18.653}, "sites": [["Na", "3a", 0, 0, 0], ["Na", "3a", 0, 0, 0.4932], ["Li", "3a", 0, 0, 0.2023], ["Sc", "3a", 0, 0, 0.6931], ["Br", "9b", 0.0035, 0.3821, 0.4387], ["Br", "9b", 0.0491, 0.7008, 0.2736]], "relaxed_in": "r²SCAN+rVV10", "before_relaxation": {"source": "a calculated one from the Alexandria database", "space_group": "R3", "cell": {"a": 7.215, "c": 18.981}, "sites": [["Na", "3a", 0, 0, 0], ["Na", "3a", 0, 0, 0.4924], ["Li", "3a", 0, 0, 0.2103], ["Sc", "3a", 0, 0, 0.6941], ["Br", "9b", 0.0064, 0.3867, 0.4381], ["Br", "9b", 0.0535, 0.7016, 0.2744]]}}, "notes_on_the_results": {"notes": ["DFT reaches this structure both by itself and after a learned potential has taken the relaxation's first steps. No distortion of lower symmetry was looked for, except any that an order of spins or orbitals brings, so the crystal may be unstable against one.", "Through its 6 Br, Na1 shares a face with 1 Li, edges with 3 Sc, and corners with 6 Na (Na–Br–Na 120 to 124°) and 3 Li. Through its 6 Br, Na2 shares a face with 1 Sc, edges with 3 Li, and corners with 6 Na (Na–Br–Na 120 to 124°) and 3 Sc. Through its 6 Br, Li shares a face with 1 Na, edges with 3 Na, and corners with 3 Na and 6 Sc. Through its 6 Br, Sc shares a face with 1 Na, edges with 3 Na, and corners with 3 Na and 6 Li.", "No moments survive from a start with parallel spins.", "The band gap is indirect, from Γ to the zone-boundary point k = (0.5, 0, 0.5). The least direct gap lies at Γ. Here k is in the reciprocal axes of the conventional cell."], "on_the_method": {"known_error": "On compounds with a large volume per atom in our tests, it missed measured formation enthalpies by 0.06 eV per atom and volumes by 1.7% on average. Its competing phases and elements may have used any of our builds. Put on one zero, their energies agreed within 0.13 meV per atom in nine of ten, but about one magnetic run in fifty ended in another state."}}, "run_times": {"relaxation_and_ground_state": ["The learned potential PET-MAD, first guess at the structure, which DFT may not use (10 atoms): 13 s on 4 vCPUs (AMD EPYC).", "r²SCAN+rVV10 single point, 3 runs (10 atoms): from 16 s to 27 s (both of those: 50 k-points, spin-polarised) on 4 vCPUs (Intel Xeon), summing to 63 s.", "r²SCAN+rVV10 relaxation (10 atoms, 50 k-points, 6 steps): 7 s on 16 vCPUs (Intel Xeon).", "r²SCAN+rVV10 relaxation (10 atoms, 3×3×3 k-mesh, 5 steps): 11 s on 4 vCPUs (Intel Xeon).", "r²SCAN+rVV10 single point with band energies, 2 runs (10 atoms, 50 k-points): 9 s (bands at 10 k-points) and 15 s (bands at 41 k-points) on 4 vCPUs (Intel Xeon).", "Together these used 9.3 vCPU-minutes."]}}